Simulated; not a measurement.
{"property": "how strain changes a hop's barrier", "host": "diamond", "formula": "C", "defect": "Si on a site of C paired with a vacancy of C", "symbol": "Si_C–v_C", "method": "Plane-wave PAW DFT, in a supercell of 256 sites with one k-point away from Γ, Gaussian smearing of 0.01 eV and no symmetry, at 0 K and without vibrations, dispersion or spin–orbit coupling. The starts are the lowest form and the highest saddle of the lowest path for long-range travel that a search with elastic bands had found in r²SCAN, without strain and with an older build. That path keeps the vacancy within 3.0 Å of the guest. r²SCAN relaxed the atoms to 0.005 eV/Å without strain, and to 0.01 at each strain of the series. The saddle, to twice those forces, came from a minimum-mode search that tested its curvature and order once but not its ends, and was mostly followed by relaxations across that mode and our own Newton steps along it. HSE06 and PBEsol each moved the atoms again, without strain. Each method has its own lattice and elastic constants, and its cutoff's middle is 450 eV in r²SCAN, 390 eV in HSE06 and 390 eV in PBEsol. Each relaxed cell was searched for lower electronic states. A strained one starts from the unstrained structure and magnetic order, so another form may come lower under strain. Dipoles come from the stress less the perfect supercell's, averaged over the defect's own symmetry. Charged formation energies have Kumagai and Oba's correction, with r²SCAN's static permittivity and its slope in the strain. Their dipoles take the band edge's own slope, in place of the program's estimated offset. A barrier is a plain difference of energies.", "known_error": "This kind missed its check against measurements. The main methods missed five measured migration volumes, all small, by 93% of their mean size on average. Only one was in a host with a gap, germanium, where r²SCAN has the right sign but over twice the size. No saddle's anisotropy was checked. A migration volume can depend on the supercell's size, mostly in oxides and Ge. In r²SCAN a larger supercell changed 13 of 77 migration volumes by over 10% and 0.5 Å³, with a median of 19% among those. Ten of them were among the 32 in oxides, and two among the five in Ge.", "definitions": "Strain and stress are positive in tension. The conventional cell's a lies along x and its b in the plane of x and y, and tensors are listed as xx, yy, zz, yz, xz and xy. The elastic dipole is minus the formation energy's slope in the strain, with the atoms' chemical potentials fixed. The relaxation volume is that energy's slope in the pressure, where 1 Å³ is 6.24 meV/GPa. It's the crystal's change of volume at a fixed number of sites. An atom's listed neighbours are only its nearest, and may leave out bonds that are over about a tenth longer. So these volumes and the series leave out the new site that a vacancy's atom may take elsewhere, which its formation volume and enthalpy would include. A charged defect's values depend on where its electrons go, and have the Fermi level tied to the valence band's top unless they name the conduction band. Where a strain splits either edge, dipoles and slopes take its mean. The barrier is the saddle's energy over the lowest form's, which needn't lie beside it, and leaves out the defect's formation. The migration dipole is the saddle's less the mean over the lowest form's orientations, and a positive migration volume means that pressure raises the barrier. Under biaxial strain the crystal is a film on the named plane with a free face, and under uniaxial stress a bar along the named direction with free sides, both by linear elasticity. Slopes are for the printed orientation under each equivalent plane or direction. The series takes at each sign the one that lowers the energy most, as if the defect could turn, and does so for the form and the saddle separately, so it gives the easiest copy of this hop, which needn't be enough for long-range travel. The barrier's slopes hold only while a strain splits the lowest form's orientations by less than kT.", "notes": ["This charge needn't be the stable one at a given Fermi level."], "host_crystal": {"space_group": "Fd-3m", "a_b_c_Å": {"r²SCAN": [3.56, 3.56, 3.56], "HSE06": [3.545, 3.545, 3.545], "PBEsol": [3.554, 3.554, 3.554]}, "volume_per_atom_Å3": {"r²SCAN": 5.64, "HSE06": 5.57, "PBEsol": 5.61}, "bulk_modulus_GPa": {"r²SCAN": 451, "HSE06": 471, "PBEsol": 451}, "elastic_constants_in_r²SCAN_GPa": {"C11": 1113, "C12": 120, "C44": 588}, "band_gap_eV": {"r²SCAN": 4.36, "HSE06": 5.33, "PBEsol": 4.03}, "gap_under_pressure_meV_per_GPa": {"r²SCAN": 5.1, "HSE06": 5.3, "PBEsol": 5.0}}, "lowest_form": {"charge": -2, "net_spin_μB": 0, "structure_in_r²SCAN": {"point_group_within_0.04_Å": "-3m", "in_words": "One Si lies between the sites, with 6 C at 1.96 Å. A site of C, which in the perfect crystal has 4 neighbours at a mean 1.54 Å, is empty, with 3 C at 1.60 Å from its middle. A second has the same distances.", "nearest_atoms_Å": ["Si 0.00 0.00 0.00", "C -0.55 -1.33 1.33", "C -1.33 -0.55 -1.33", "C 0.55 1.33 -1.33", "C 1.33 0.55 1.33", "C -1.33 1.33 0.55", "C 1.33 -1.33 -0.55"]}, "Bader_charges_and_volumes_in_r²SCAN": "Si +3.01 e and 3.1 Å³", "elastic_dipole_eV": {"r²SCAN": [8.8, 8.8, 8.8, 16.6, -16.6, 16.6], "HSE06": [9.2, 9.2, 9.2, 16.7, -16.7, 16.7], "PBEsol": [8.5, 8.5, 8.5, 15.7, -15.7, 15.7]}, "relaxation_volume_Å3": {"r²SCAN": 3.1, "HSE06": 3.1, "PBEsol": 3.0}, "relaxation_volume_with_the_Fermi_level_at_the_conduction_band_Å3": {"r²SCAN": 1.5, "HSE06": 1.4, "PBEsol": 1.4}}, "saddle": {"charge": -2, "net_spin_μB": 0, "structure_in_r²SCAN": {"point_group_within_0.04_Å": "1", "in_words": "One Si has 4 C at 1.75 to 1.85 Å, and lies 0.35 Å from a site of C, which in the perfect crystal has 4 neighbours at a mean 1.54 Å. One C lies between the sites, with 2 C at 1.61 to 1.67 Å and 1 Si at 1.75 Å. A site of C, which in the perfect crystal has 4 neighbours at a mean 1.54 Å, is empty, with 1 Si at 1.24 Å and 2 C at 1.59 to 1.63 Å from its middle. A site of C, which in the perfect crystal has 4 neighbours at a mean 1.54 Å, is empty, with 1 C at 1.45 Å and 2 C at 1.67 to 1.68 Å from its middle.", "nearest_atoms_Å": ["Si -0.78 0.87 -0.38", "C 0.19 -0.39 0.35", "C 1.47 -1.44 0.57", "C -1.00 -0.81 1.35", "C 0.80 1.13 1.40", "C -0.25 -1.65 -1.37", "C 1.70 0.29 -1.40", "C -0.03 2.06 -1.42", "C -2.00 0.10 -1.40", "C -1.93 1.99 0.54"]}, "Bader_charges_and_volumes_in_r²SCAN": "Si +3.05 e and 3.1 Å³; C -0.66 e and 7.7 Å³", "elastic_dipole_eV": {"r²SCAN": [7.3, 17.4, 30.5, -3.0, 0.9, 30.1], "HSE06": [7.0, 17.9, 30.2, -3.5, 0.8, 30.3], "PBEsol": [6.8, 16.1, 29.2, -3.1, 1.2, 28.2]}, "relaxation_volume_Å3": {"r²SCAN": 6.5, "HSE06": 6.3, "PBEsol": 6.2}, "relaxation_volume_with_the_Fermi_level_at_the_conduction_band_Å3": {"r²SCAN": 4.9, "HSE06": 4.5, "PBEsol": 4.6}}, "hop": {"largest_moves_between_its_ends": "C by (-0.9, 0.9, 1.4) Å and Si by (0.5, -0.5, -0.9) Å", "barrier_eV": {"r²SCAN": 7.8, "HSE06": 8.12, "PBEsol": 7.43}, "migration_dipole_eV": {"r²SCAN": [-1.4, 8.6, 21.7, -3.0, 0.9, 30.1], "HSE06": [-2.1, 8.8, 21.1, -3.5, 0.8, 30.3], "PBEsol": [-1.7, 7.6, 20.7, -3.1, 1.2, 28.2]}, "migration_volume_Å3": {"r²SCAN": 3.4, "HSE06": 3.1, "PBEsol": 3.2}, "slopes_of_the_barrier": {"meV_per_%_of_biaxial_strain": {"(0 0 1)": {"r²SCAN": -25, "HSE06": -15, "PBEsol": -5}, "(0 1 0)": {"r²SCAN": -184, "HSE06": -168, "PBEsol": -171}, "(1 0 0)": {"r²SCAN": -307, "HSE06": -303, "PBEsol": -288}}, "meV_per_%_of_strain_under_uniaxial_stress": {"[1 1 0]": {"r²SCAN": -318, "HSE06": -314, "PBEsol": -288}, "[1 -1 0]": {"r²SCAN": 293, "HSE06": 298, "PBEsol": 282}, "[1 0 -1]": {"r²SCAN": -81, "HSE06": -75, "PBEsol": -73}, "[0 1 1]": {"r²SCAN": -121, "HSE06": -114, "PBEsol": -111}, "[1 0 1]": {"r²SCAN": -100, "HSE06": -92, "PBEsol": -96}, "[0 1 -1]": {"r²SCAN": -181, "HSE06": -186, "PBEsol": -174}}}, "classical_rates_with_an_assumed_prefactor_of_1e13_per_s": {"at_400_°C": {"log10_of_hops_per_s": {"r²SCAN": -45.4, "HSE06": -47.8, "PBEsol": -42.7}, "factor_at_1_GPa_of_pressure": {"r²SCAN": 0.69, "HSE06": 0.71, "PBEsol": 0.71}, "range_of_the_methods_in_decades": 5.1}, "at_1000_°C": {"log10_of_hops_per_s": {"r²SCAN": -17.9, "HSE06": -19.1, "PBEsol": -16.4}, "factor_at_1_GPa_of_pressure": {"r²SCAN": 0.82, "HSE06": 0.84, "PBEsol": 0.84}, "range_of_the_methods_in_decades": 2.7}}}, "agreement_of_the_methods": "Each of the defect's volumes and slopes has 3 methods. Of the 14 that aren't close to zero, they agree on every sign, and their range is a median 8% of the largest size.", "series_in_r²SCAN": {"hydrostatic_pressure": {"volume_change_%": [-1.5, 0.0, 1.5], "pressure_GPa": [6.97, 0.0, -6.56], "lowest_form": {"mean_distance_from_Si_to_its_6_nearest_C_Å": [1.946, 1.957, 1.968], "mean_distance_from_an_empty_site_of_C_to_its_neighbours_less_any_that_has_left_its_site_Å": [1.588, 1.598, 1.608]}, "saddle": {"mean_distance_from_Si_to_its_4_nearest_C_Å": [1.772, 1.78, 1.788], "mean_distance_from_an_empty_site_of_C_to_its_neighbours_less_any_that_has_left_its_site_Å": [1.531, 1.543, 1.555]}, "barrier_eV": [7.939, 7.795, 7.65]}, "biaxial_strain_on_(0 0 1)_unless_another_is_named": {"strain_%": [-2.0, -1.0, 0.0, 1.0, 2.0], "stress_GPa": [-26.07, -12.54, 0.0, 11.62, 22.38], "volume_change_per_unit_strain": 1.78, "lowest_form": {"mean_distance_from_Si_to_its_6_nearest_C_Å": [1.932, 1.944, 1.957, 1.97, 1.983], "mean_distance_from_an_empty_site_of_C_to_its_neighbours_less_any_that_has_left_its_site_Å": [1.575, 1.587, 1.598, 1.61, 1.622]}, "saddle": {"plane": ["(0 0 1)", "(0 0 1)", null, "(1 0 0)", "(1 0 0)"], "mean_distance_from_Si_to_its_4_nearest_C_Å": [1.762, 1.771, 1.78, 1.792, 1.804], "mean_distance_from_an_empty_site_of_C_to_its_neighbours_less_any_that_has_left_its_site_Å": [1.516, 1.53, 1.543, 1.557, 1.571]}, "barrier_eV": [7.813, 7.812, 7.795, 7.477, 7.14]}, "uniaxial_stress_along_[1 1 0]_unless_another_is_named": {"strain_%": [-1.0, 0.0, 1.0], "stress_GPa": [-12.3, 0.0, 11.54], "volume_change_per_unit_strain": 0.88, "lowest_form": {"direction": ["[1 -1 0]", null, "[1 1 0]"], "mean_distance_from_Si_to_its_6_nearest_C_Å": [1.951, 1.957, 1.963], "mean_distance_from_an_empty_site_of_C_to_its_neighbours_less_any_that_has_left_its_site_Å": [1.595, 1.598, 1.607]}, "saddle": {"direction": ["[1 -1 0]", null, "[1 1 0]"], "mean_distance_from_Si_to_its_4_nearest_C_Å": [1.775, 1.78, 1.784], "mean_distance_from_an_empty_site_of_C_to_its_neighbours_less_any_that_has_left_its_site_Å": [1.542, 1.543, 1.554]}, "barrier_eV": [7.667, 7.795, 7.639]}}, "run_times": ["r²SCAN relaxation and search for lower states of the perfect supercell, in the DFT code (256 atoms): 114 s on 8 vCPUs (AMD EPYC).", "r²SCAN relaxation and search for lower states, in the DFT code (255 atoms): 104 s on 8 vCPUs (AMD EPYC).", "r²SCAN relaxations and searches for lower states under strain of the perfect supercell, in the DFT code, 5 runs (256 atoms): 117 to 235 s each on 8 vCPUs (AMD EPYC).", "r²SCAN relaxations and searches for lower states under strain, in the DFT code (255 atoms): 602 s on 8 vCPUs (AMD EPYC).", "r²SCAN saddle search and search for lower states, in the DFT code (255 atoms): 654 s on 8 vCPUs (Intel Xeon).", "r²SCAN saddle searches and searches for lower states under strain, in the DFT code (255 atoms): 1,259 s on 8 vCPUs (Intel Xeon).", "HSE06 relaxation and search for lower states of the perfect supercell, in the DFT code (256 atoms): 571 s on 8 vCPUs (AMD EPYC).", "HSE06 relaxation and search for lower states, in the DFT code (255 atoms): 21 s on one H200.", "HSE06 saddle search and search for lower states, in the DFT code (255 atoms): 55 s on one H200.", "PBEsol relaxation and search for lower states of the perfect supercell, in the DFT code (256 atoms): 39 s on 8 vCPUs (AMD EPYC).", "PBEsol relaxation and search for lower states, in the DFT code (255 atoms): 56 s on 8 vCPUs (AMD EPYC).", "PBEsol saddle search and search for lower states, in the DFT code (255 atoms): 96 s on 8 vCPUs (AMD EPYC)."]}